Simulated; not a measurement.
{"formula": "HfZr2C3", "space_group": "P-3m1", "property": "optical response and colour of a metal", "method": {"name": "r²SCAN", "program": "dft", "known_error": "In our tests on 21 metals, its reflectance near 633 nm missed the measured one by 4 percentage points in the median, but by 19 to 28 in copper, TiN and AuAl₂, and in an earlier test by 38 in VN."}, "notes": ["The spectrum is that of independent particles, without local fields or spin–orbit coupling. The free electrons' damping isn't calculated, but taken as 0.1 eV. The transitions between bands are smeared by 0.1 eV, and their lifetimes, which would smooth peaks and dips, are left out.", "A reflectance is a flat surface's at normal incidence, and the colour is that of its mirror reflection in daylight. They and ε are means over polarisations. The film is free-standing and has that mean ε, and the sunlight is AM1.5G. The sphere is far smaller than the wavelength, and a value for a range is a mean over photon energy.", "The lowest plasmon is taken as the first energy at which ε₁ rises through zero with an ε₂ under 2, or under 5 if that zero is sharp. The strongest peak of energy loss can lie far higher. Over 8 eV ε₁ often grazes zero, so the plasmon can be many eV wide, and another zero could have counted. Its energy hasn't been tested against measurement."], "values": {"unscreened_plasma_energy_of_free_electrons_eV": 3.39, "polarisation_of_plasmon_and_onset": "none, as they are those of the mean ε", "lowest_plasmon_eV": 16.25, "interband_onset_eV": null, "reflectance_percent": {"450 nm": 39, "550 nm": 43, "633 nm": 46, "650 nm": 46}, "permittivity_at_633_nm": {"ε1": 3.4, "ε2": 15}, "interband_ε2": {"0.5 eV": 30, "0.75 eV": 32, "1 eV": 25, "1.25 eV": 20, "1.5 eV": 17, "2 eV": 15, "3 eV": 10, "5 eV": 9.6}, "colour_CIELAB": {"L*": 72, "a*": 1, "b*": 4, "C*": 5}, "sunlight_absorbed_by_an_opaque_piece_percent": 52, "daylight_through_a_10_nm_film_percent": 32, "width_of_hyperbolic_range_eV": 0.0, "absorption_of_a_small_sphere_in_water_um2_per_um3": {"400 to 700 nm": 16, "700 to 1350 nm": 6.6}, "mean_interband_ε2_from_800_to_2500_nm": 25}, "structure": {"cell": {"a": 3.315, "c": 8.122}, "sites": [["Hf", "1a", 0, 0, 0], ["Zr", "2d", "1/3", "2/3", 0.3321], ["C", "1b", 0, 0, 0.5], ["C", "2d", "1/3", "2/3", 0.8365]], "relaxed_in": "r²SCAN", "starting_structure": "a calculated one from the Open Quantum Materials Database"}, "ground_state": {"method": "r²SCAN", "program": "dft", "energy_above_hull_meV_per_atom": 3, "magnetic_order": "none"}, "notes_on_the_results": {"notes": ["The mean ε₁ first rises through zero at 0.65 eV, but with an ε₂ of 36 that is too damped to count as a plasmon. The lowest zero that is sharp, or has little loss, is the plasmon at 16.25 eV.", "Up to 8 eV, the mean ε₂ of the transitions between bands has a local peak of 32 at 0.7 eV. It is already over 1 at 0.3 eV, the lowest energy that is looked at, so no onset is given. A clear window, in which it stays under 1 just above the plasmon, is looked for only where the plasmon lies under 5 eV.", "The absorption of a small sphere of it in water has no strong, clear peak between 0.5 and 5 eV, but rises to 43 μm² per μm³ by 5 eV. The sphere's plasmon needs ε₁ near −3.5 and a small ε₂."]}, "run_times": {"this_property": ["r²SCAN single point with independent-particle optics (6 atoms, 882 k-points, 41 empty bands): 5.8 min on 4 vCPUs (AMD EPYC)."]}}